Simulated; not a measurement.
{"formula": "Rb3LuV2O8", "space_group": "P-3m1", "property": "lattice thermal conductivity", "of": {"temperature_K": 300}, "method": {"name": "harmonic phonons by finite displacements in r²SCAN", "program": "Our DFT code for the forces and phonopy 4.13 for the interpolation, with our own scripts for the force constants and sums", "known_error": "In our tests of r²SCAN, 11 of 136 crystals with a measured structure had an imaginary mode, and in 7 crystals whose lowest mode was at 20i to 73i cm⁻¹, VASP's lay within 9 cm⁻¹ of it."}, "notes": ["The remaining notes are on the crystal's structure and ground state.", "In a chromate or an alkali metal's vanadate, the gap in r²SCAN can be too wide, as four were by 15 to 23% in our tests."], "caution": "Some of these results are doubtful; see the notes after them.", "structure": {"cell": {"a": 5.946, "c": 7.829}, "sites": [["Rb", "1a", 0, 0, 0], ["Rb", "2d", "1/3", "2/3", 0.2988], ["Lu", "1b", 0, 0, 0.5], ["V", "2d", "1/3", "2/3", 0.7392], ["O", "2d", "1/3", "2/3", 0.9497], ["O", "6i", 0.1744, 0.8256, 0.6648]], "relaxed_in": "r²SCAN", "starting_structure": "a calculated one, made by putting other elements into a structure from the Materials Project or the Crystallography Open Database and relaxing it with the learned potential PET-OMat"}, "values": {"conductivity_W_per_m_K": null}, "ground_state": {"method": "r²SCAN", "program": "our DFT code", "energy_above_hull_meV_per_atom": 0, "magnetic_order": "none"}, "notes_on_the_results": {"notes": ["No conductivity was calculated, since the Boltzmann equation needs every phonon to be real.", "There are imaginary modes at 2 of the 4 wavevectors that were calculated. The lowest calculated mode is 28i cm⁻¹ at A. It has 50% of its kinetic energy on O and 47% on Rb. So the crystal would distort at 0 K, unless zero-point motion prevents it. Heat can make such a structure stable, which harmonic phonons can't show."]}, "run_times": {"this_property": ["Our DFT code, r²SCAN single point, 15 runs (14 atoms, 4×4×4 k-mesh): 15 to 49 s each on 4 vCPUs (Intel Xeon), summing to 8.0 min.", "Our DFT code, r²SCAN single point, 34 runs (28 atoms, 32 k-points): 10 to 37 s each on 16 vCPUs, summing to 13 min.", "Our DFT code, r²SCAN DFPT permittivity and Born charges with their ground state (14 atoms, 36 k-points, further k-points of its own for the field's response): 13 s on 16 vCPUs (Intel Xeon).", "phonopy, phonon spectrum and thermal properties from given force constants (14 atoms): 4 s on 4 vCPUs (AMD EPYC).", "phonopy, phonon density of states from given force constants (14 atoms): 4 s on 4 vCPUs (AMD EPYC).", "Together these used 4.1 vCPU-hours."]}}